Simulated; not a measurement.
{"formula": "Cu2NiGeSe4", "space_group": "C2", "property": "Bader charges", "method": {"name": "r²SCAN, with Bader's analysis of the density", "program": "our DFT code", "known_error": "In our tests on over 100 crystals, our DFT code's and VASP's mean charges of an element differed by 0.01 e in the median, and by about 0.3 e at most, in perchlorates, where our DFT code's match a calculation with all the electrons."}, "notes": ["A Bader charge is not an oxidation state: in a salt it's usually smaller, and in an alloy it also counts how the atoms share the space.", "Our own script averages the atoms' charges, and gives any maximum of the density on a bond between two like atoms of a non-metal or metalloid to those atoms.", "Electrons between the atoms, as in an electride, count as an atom's unless the density has a maximum there.", "The remaining notes are on the crystal's structure and ground state.", "r²SCAN can give a metal moments that are too large, or that the real one lacks, and can choose the wrong order."], "caution": "The crystal's structure or ground state is in some doubt; see the notes after the results.", "values": {"mean_charges_e": {"Cu": 0.44, "Ni": 0.59, "Ge": 0.95, "Se": -0.6}, "mean_basin_volumes_Å3": {"Cu": 14.8, "Ni": 14.5, "Ge": 16.5, "Se": 26.9}}, "structure": {"cell": {"a": 12.202, "b": 5.554, "c": 11.125, "beta": 116.73}, "sites": [["Cu", "4c", 0.2492, 0, 0.1273], ["Cu", "4c", 0.2493, 0.4982, 0.3752], ["Ni", "4c", 0.012, 0.0039, 0.7569], ["Ge", "2a", 0, 0.5159, 0], ["Ge", "2b", 0, 0.4862, 0.5], ["Se", "4c", 0.1254, 0.2358, 0.4334], ["Se", "4c", 0.1247, 0.7453, 0.6851], ["Se", "4c", 0.125, 0.7587, 0.1941], ["Se", "4c", 0.1284, 0.2589, 0.9431]], "relaxed_in": "r²SCAN", "starting_structure": "a calculated one from the Alexandria database"}, "ground_state": {"method": "r²SCAN", "program": "our DFT code", "energy_above_hull_meV_per_atom": 30, "magnetic_order": "antiferromagnetic"}, "notes_on_the_results": {"notes": ["The remaining notes are on the crystal's structure and ground state.", "The crystal's relaxation began in space group I-42m with 8 atoms in the primitive cell, and didn't keep that symmetry.", "The ground state's bands, in r²SCAN, touch or overlap only slightly, and that functional can close a real gap."]}, "run_times": {"this_property": ["Our DFT code, r²SCAN single point with Bader charges (32 atoms, 256 k-points, spin-polarised): 28 min on 16 vCPUs (AMD EPYC)."]}}